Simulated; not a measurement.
{"formula": "Ba4Ga2Al3", "space_group": "C2/m", "property": "plasma frequency and Fermi velocity", "method": {"name": "r²SCAN", "program": "The DFT code and BoltzTraP2 26.3.1", "known_error": "In our tests on 28 metals, its plasma frequencies missed the measured ones by 13% in the median and were mostly too high, most of all in the magnets Fe and FeSn, at 1.7 and 2.6 times the measured."}, "notes": ["BoltzTraP2 interpolated the bands from 574 irreducible k-points. The sums over the Fermi surface are at 300 K, without spin–orbit coupling. The plasma frequency is Drude's, unscreened. All electrons are taken to have one mean free path λ, which isn't calculated. Correlations that make electrons heavier are left out.", "These are the figures of the magnetic order that is given, and can change much with that order."], "caution": "The crystal's structure or ground state is in some doubt; see the notes after the results.", "structure": {"cell": {"a": 17.63, "b": 4.321, "c": 8.012, "beta": 106.13}, "sites": [["Ba", "4i", 0.2434, 0, 0.2068], ["Ba", "4i", 0.4254, 0, 0.6168], ["Ga", "4i", 0.402, 0, 0.0273], ["Al", "2a", 0, 0, 0], ["Al", "4i", 0.0898, 0, 0.7734]], "relaxed_in": "r²SCAN", "starting_structure": "a calculated one from the Alexandria database"}, "values": {"plasma_frequency_eV": 2.23, "rms_fermi_velocity_1e5_m_per_s": 2.87, "resistivity_times_mean_free_path_1e-16_ohm_m2": 30.7, "lowest_plasma_frequency_eV": 1.88, "highest_plasma_frequency_eV": 2.57, "resistivity_times_mean_free_path_along_best_axis_1e-16_ohm_m2": 23.7, "resistivity_times_mean_free_path_along_worst_axis_1e-16_ohm_m2": 40.7, "spin_polarisation_of_current_percent": -3}, "ground_state": {"method": "r²SCAN", "program": "dft", "energy_above_hull_meV_per_atom": 93, "magnetic_order": "ferromagnetic", "kind_of_order_is_decided_in_this_method": false}, "notes_on_the_results": {"notes": ["The plasma frequency is 2.57 eV along b, 2.18 at 4° from c and 1.88 at 4° from the normal to the bc plane, with a root mean square of 2.23.", "The resistivity times λ is 23.7 × 10⁻¹⁶ Ω m² along b, 32.2 at 2° from c and 40.7 at 2° from the normal to the bc plane, with a harmonic mean of 30.7.", "The mean plasma frequency is 1.55 eV for the majority spin and 1.60 eV for the minority spin, which add in squares. In these sums the two spins have 0.43 and 0.33 states per eV and atom, with root-mean-square velocities of 2.65 and 3.13 × 10⁵ m/s. With one relaxation time, the current's spin polarisation is 3%, in favour of the minority spin.", "The remaining notes are on the crystal's structure and ground state.", "The crystal lies 93 meV per atom above another structure of this formula, one from our own calculations in space group P6_3/mmc.", "The magnetic order is undecided, since a rougher run with opposed spins, which are slight within the atomic spheres, ended near or below parallel spins and wasn't followed up. DFT often gives a metal weak moments that the real one lacks, so this one's may not be real."]}, "run_times": {"this_property": ["r²SCAN single point with band energies, 5 runs (9 atoms, 288 k-points, spin-polarised): from 31 s (bands at 86 k-points) to 51 s (bands at 320 k-points) on 16 vCPUs (AMD EPYC), summing to 3.3 min.", "BoltzTraP2, band interpolation and Boltzmann transport, 3 runs (9 atoms): from 5 s (14 bands, 86 irreducible k-points) to 7 s (13 bands, 574 irreducible k-points) on 4 vCPUs (AMD EPYC), summing to 17 s.", "Together these used 54 vCPU-minutes."]}}